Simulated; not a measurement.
{"material": "Ag(001) on MgWO₄(010) (wolframite structure)", "family": "metal films on oxides and halides", "design": {"metal": "Ag(001)", "substrate": "MgWO4(010)"}, "interface": "Ag(001) on MgWO₄(010) (wolframite structure)", "metal_structure": "fcc", "model": "A clean film on a clean face, at 0 K. It is strained to a common cell with at least six of its atoms to a layer, and never to a smaller one or a multiple of that, even where the two lattices match, so it usually meets the face at many different sites. The work of adhesion is the work to part them, or twice the metal's surface energy if that is less. The contact angle follows from it by the Young–Dupré equation.", "method": "r²SCAN+rVV10 with PAW at 450 eV, in the DFT code. The learned potential PET-MAD searched for the face's reconstruction and the film's placing, and DFT relaxed the lowest that it found, with the ceramic's lower half held and the film's outer layers rigid. There is no dipole correction. Each material's crystal and surface energy, and an insulator's band edges, were calculated once beforehand, and aren't among this design's timed runs.", "check_against_measurements": {"summary": "The work of adhesion was compared with published wetting, mostly read at second hand (Harding 1970, Ogino 1973, Li 1992, Gladkikh 2015, and others). Nearly all is of liquid drops, whose works were divided by 0.78, the median ratio of the liquids' measured tensions to the calculated surface energies. On 46 pairs, changes were 0.73 J/m² off, against 0.84 for predicting none, but changes of substrate alone were no better than predicting none, and Fe, Co and Ni on silica came out about 1 J/m² too low. So the least change is supported only for a change of metal. A single contact angle, fitted to all pairs, does better, at 0.60. Pairs that reacted in the laboratory were left out, though some are allowed here, such as Ti on MgO. The angle was not scored, and the height and the barrier are unchecked. Three pairs that were found later, on Y₂O₃ and BaTiO₃, were missed by 0.4 to 0.6 J/m², and leave those figures nearly as they are. Only 16 of the listed crystals were compared, so the rest are unchecked, as are films of Sb, Bi and compounds.", "properties": {"work of adhesion": {"bar": "missed, with an error in a change of 0.73 J/m² where at most 0.45 was allowed, and 73% of signs right where 80% were needed", "least_change_taken_as_resolved": "0.8 J/m²"}}, "failed": {"a work of adhesion's change between two substrates": "an error in a change of 0.68 J/m², against a bar of 0.45 and 0.60 for predicting no change"}}, "known_limit": "The work to part is the strained film's, while the metal's surface energy is the unstrained one. The contact angle, the cap on the work of adhesion and any interface energy therefore mix the two, and may be biased where the strain changes the film's area by over 5%, as it does in this cell. The size of that bias wasn't calculated.", "warnings": ["A barrier below about 1 eV may be no barrier at all, since r²SCAN's Fermi level stops near its own conduction edge, which lies up to 0.8 eV below HSE06's.", "There is no Hubbard U, and no spin unless the metal is a magnet, so electrons that pass to the oxide's cations are poorly described."], "work_of_adhesion_J_per_m2": 0.56, "work_to_part_J_per_m2": 0.56, "work_to_part_before_sides_relax_J_per_m2": 0.6, "work_to_part_by_PET_MAD_J_per_m2": 0.27, "given_back_as_sides_relax_J_per_m2": {"film": 0.01, "ceramic": 0.03}, "contact_angle_degrees": 125, "metal_surface_energy_J_per_m2": 1.29, "ceramic_surface_energy_mean_of_both_faces_J_per_m2": 0.84, "first_layer_above_highest_ceramic_atom_angstrom": 2.42, "first_layer_to_nearest_ceramic_atom": {"Ag–O": {"least_angstrom": 2.52, "mean_angstrom": 2.82, "film_atoms": 13, "film_atoms_near_the_least": 8, "near_means_within_angstrom": 0.35}, "Ag–Mg": {"least_angstrom": 2.97, "mean_angstrom": 3.46, "film_atoms": 13, "film_atoms_near_the_least": 5, "near_means_within_angstrom": 0.35}, "Ag–W": {"least_angstrom": 3.64, "mean_angstrom": 4.04, "film_atoms": 13, "film_atoms_near_the_least": 4, "near_means_within_angstrom": 0.35}}, "in_the_top_angstrom_of_a_cell_of_the_bare_face": "2 O and 1 Mg", "area_angstrom2": 114.6, "film_principal_strains": [0.0571, 0.0043], "angle_as_laid_between_film_shortest_in_plane_bond_and_face_shortest_repeat_degrees": 30.9, "k_mesh": [3, 3, 1], "electron_barrier_with_HSE06_edges_eV": 0.69, "ceramic_HSE06_gap_on_its_mesh_eV": 4.88, "barrier_range_over_the_middle_atoms_eV": 0.13, "barrier_definition": "The bulk's HSE06 conduction edge, lined up on the electrostatic potential at the slab's middle atoms, less the slab's r²SCAN+rVV10 Fermi level. The range is the span of those atoms' line-ups. That span is between single sites of a thin, relaxed slab, and isn't the mean's error. In 173 test designs the innermost atoms alone moved the mean by at most about 0.25 eV.", "bulk_HSE06_and_r2SCAN_edges_seconds_on_16_CPUs": 31, "crystals": ["MgWO₄ is indexed in P2/c, with a = 4.668 Å, b = 5.663 Å, c = 4.911 Å, β = 90.5°, as DFT relaxed it. It started from the Crystallography Open Database's entry 9013903, which PET-MAD relaxed first."], "structure_relaxed_by_PET_MAD": {"cell_angstrom": [[-4.834, -9.337, 0.0], [9.859, -4.668, 0.0], [0.0, 0.0, 29.508]], "elements": ["O", "O", "O", "O", "O", "O", "O", "O", "O", "O", "Mg", "Mg", "Mg", "Mg", "Mg", "W", "W", "W", "W", "W", "O", "O", "O", "O", "O", "O", "O", "O", "O", "O", "O", "O", "O", "O", "O", "O", "O", "O", "O", "O", "W", "W", "W", "W", "W", "Mg", "Mg", "Mg", "Mg", "Mg", "O", "O", "O", "O", "O", "O", "O", "O", "O", "O", "O", "O", "O", "O", "O", "O", "O", "O", "O", "O", "Mg", "Mg", "Mg", "Mg", "Mg", "W", "W", "W", "W", "W", "O", "O", "O", "O", "O", "O", "O", "O", "O", "O", "O", "O", "O", "O", "O", "O", "O", "O", "O", "O", "W", "W", "W", "W", "W", "Mg", "Mg", "Mg", "Mg", "Mg", "O", "O", "O", "O", "O", "O", "O", "O", "O", "O", "Ag", "Ag", "Ag", "Ag", "Ag", "Ag", "Ag", "Ag", "Ag", "Ag", "Ag", "Ag", "Ag", "Ag", "Ag", "Ag", "Ag", "Ag", "Ag", "Ag", "Ag", "Ag", "Ag", "Ag", "Ag", "Ag", "Ag", "Ag", "Ag", "Ag", "Ag", "Ag", "Ag", "Ag", "Ag", "Ag", "Ag", "Ag", "Ag", "Ag", "Ag", "Ag", "Ag", "Ag", "Ag", "Ag", "Ag", "Ag", "Ag", "Ag", "Ag", "Ag"], "positions_angstrom": [[2.884, -8.118, 5.506], [-2.027, -8.118, 5.506], [2.846, -3.45, 5.506], [7.794, -8.118, 5.506], [2.922, -12.786, 5.506], [4.621, -5.864, 5.5], [-0.29, -5.864, 5.5], [-0.251, -10.532, 5.5], [-0.328, -1.196, 5.5], [4.659, -10.532, 5.5], [1.317, -9.325, 6.029], [-3.593, -9.325, 6.029], [1.279, -4.656, 6.029], [6.228, -9.325, 6.029], [6.19, -4.656, 6.029], [3.752, -6.986, 6.571], [-1.159, -6.986, 6.571], [3.713, -2.318, 6.571], [-1.197, -2.318, 6.571], [3.79, -11.654, 6.571], [0.35, -8.025, 7.076], [5.299, -12.694, 7.076], [0.312, -3.357, 7.076], [5.261, -8.025, 7.076], [5.222, -3.357, 7.076], [2.237, -5.964, 7.076], [-2.674, -5.964, 7.076], [2.198, -1.295, 7.076], [7.147, -5.964, 7.076], [2.275, -10.632, 7.076], [4.667, -5.981, 8.261], [-0.244, -5.981, 8.261], [-0.205, -10.649, 8.261], [-0.282, -1.312, 8.261], [4.705, -10.649, 8.261], [2.818, -8.019, 8.265], [-2.093, -8.019, 8.265], [2.78, -3.351, 8.265], [7.728, -8.019, 8.265], [2.856, -12.688, 8.265], [1.288, -7.005, 8.715], [-3.622, -7.005, 8.715], [1.25, -2.337, 8.715], [6.199, -7.005, 8.715], [1.326, -11.674, 8.715], [3.759, -9.337, 9.537], [-1.151, -9.337, 9.537], [3.721, -4.668, 9.537], [-1.189, -4.668, 9.537], [8.632, -4.668, 9.537], [2.017, -5.802, 9.818], [-2.893, -5.802, 9.818], [1.979, -1.134, 9.818], [6.928, -5.802, 9.818], [2.056, -10.47, 9.818], [0.552, -8.203, 9.818], [5.501, -12.871, 9.818], [0.514, -3.535, 9.818], [5.463, -8.203, 9.818], [5.425, -3.535, 9.818], [3.0, -8.202, 11.216], [-1.911, -8.202, 11.208], [2.96, -3.536, 11.223], [7.918, -8.198, 11.207], [3.047, -12.871, 11.214], [4.471, -5.805, 11.212], [-0.431, -5.806, 11.207], [-0.401, -10.476, 11.209], [-0.468, -1.133, 11.222], [4.518, -10.473, 11.218], [1.307, -9.347, 11.443], [-3.606, -9.339, 11.451], [1.265, -4.671, 11.451], [6.213, -9.332, 11.443], [6.176, -4.67, 11.436], [3.736, -7.001, 12.302], [-1.171, -7.004, 12.293], [3.707, -2.337, 12.304], [8.642, -7.0, 12.302], [3.78, -11.674, 12.305], [0.356, -8.036, 12.768], [5.317, -12.685, 12.787], [0.316, -3.355, 12.789], [5.267, -8.017, 12.772], [5.241, -3.358, 12.758], [2.201, -5.99, 12.785], [-2.697, -5.971, 12.77], [2.172, -1.314, 12.79], [7.108, -5.979, 12.758], [2.248, -10.658, 12.776], [4.662, -5.976, 13.977], [-0.228, -5.986, 13.953], [-0.197, -10.662, 13.962], [-0.268, -1.303, 13.987], [4.728, -10.633, 13.978], [2.789, -8.046, 13.977], [-2.113, -8.023, 13.958], [2.758, -3.365, 13.986], [7.71, -8.014, 13.956], [2.856, -12.7, 13.981], [1.269, -7.031, 14.43], [-3.608, -6.974, 14.433], [1.245, -2.332, 14.439], [6.194, -6.98, 14.432], [1.323, -11.692, 14.434], [3.758, -9.339, 15.034], [-1.17, -9.357, 14.988], [3.69, -4.688, 15.052], [-1.169, -4.649, 14.974], [8.663, -4.648, 15.061], [2.111, -5.903, 15.553], [-2.728, -5.854, 15.534], [2.088, -1.193, 15.555], [7.061, -5.854, 15.515], [2.149, -10.541, 15.541], [0.386, -8.145, 15.536], [5.411, -12.768, 15.559], [0.402, -3.476, 15.55], [5.366, -8.131, 15.538], [5.298, -3.491, 15.513], [-0.023, -14.619, 18.062], [3.708, -9.269, 18.107], [6.298, -7.84, 17.996], [2.604, -13.242, 18.054], [5.167, -11.798, 17.981], [7.852, -10.351, 17.963], [10.48, -8.893, 17.945], [4.1, -15.713, 18.024], [6.786, -14.307, 17.938], [9.421, -12.852, 17.968], [2.25, -6.729, 17.983], [8.337, -16.818, 18.019], [1.109, -10.685, 17.988], [2.688, -4.767, 19.95], [1.605, -8.696, 19.952], [4.26, -7.276, 19.98], [0.527, -12.644, 19.972], [3.153, -11.255, 19.978], [5.813, -9.834, 19.951], [8.415, -8.393, 19.925], [2.055, -15.219, 19.973], [4.726, -13.76, 19.95], [7.326, -12.335, 19.911], [9.949, -10.867, 19.912], [6.22, -16.267, 19.929], [8.858, -14.809, 19.926], [-0.025, -14.652, 21.97], [3.708, -9.266, 21.97], [6.34, -7.83, 21.97], [2.607, -13.216, 21.97], [5.24, -11.78, 21.97], [7.872, -10.343, 21.97], [10.504, -8.907, 21.97], [4.139, -15.73, 21.97], [6.771, -14.293, 21.97], [9.403, -12.857, 21.97], [2.176, -6.752, 21.97], [8.302, -16.807, 21.97], [1.076, -10.702, 21.97], [2.727, -4.777, 24.008], [1.626, -8.727, 24.008], [4.258, -7.291, 24.008], [0.525, -12.677, 24.008], [3.158, -11.241, 24.008], [5.79, -9.805, 24.008], [8.422, -8.368, 24.008], [2.057, -15.191, 24.008], [4.689, -13.755, 24.008], [7.321, -12.318, 24.008], [9.954, -10.882, 24.008], [6.22, -16.268, 24.008], [8.853, -14.832, 24.008]]}, "structure_relaxed_by_DFT": {"cell_angstrom": [[-4.834, -9.337, 0.0], [9.859, -4.668, 0.0], [0.0, 0.0, 29.508]], "elements": ["O", "O", "O", "O", "O", "O", "O", "O", "O", "O", "Mg", "Mg", "Mg", "Mg", "Mg", "W", "W", "W", "W", "W", "O", "O", "O", "O", "O", "O", "O", "O", "O", "O", "O", "O", "O", "O", "O", "O", "O", "O", "O", "O", "W", "W", "W", "W", "W", "Mg", "Mg", "Mg", "Mg", "Mg", "O", "O", "O", "O", "O", "O", "O", "O", "O", "O", "O", "O", "O", "O", "O", "O", "O", "O", "O", "O", "Mg", "Mg", "Mg", "Mg", "Mg", "W", "W", "W", "W", "W", "O", "O", "O", "O", "O", "O", "O", "O", "O", "O", "O", "O", "O", "O", "O", "O", "O", "O", "O", "O", "W", "W", "W", "W", "W", "Mg", "Mg", "Mg", "Mg", "Mg", "O", "O", "O", "O", "O", "O", "O", "O", "O", "O", "Ag", "Ag", "Ag", "Ag", "Ag", "Ag", "Ag", "Ag", "Ag", "Ag", "Ag", "Ag", "Ag", "Ag", "Ag", "Ag", "Ag", "Ag", "Ag", "Ag", "Ag", "Ag", "Ag", "Ag", "Ag", "Ag", "Ag", "Ag", "Ag", "Ag", "Ag", "Ag", "Ag", "Ag", "Ag", "Ag", "Ag", "Ag", "Ag", "Ag", "Ag", "Ag", "Ag", "Ag", "Ag", "Ag", "Ag", "Ag", "Ag", "Ag", "Ag", "Ag"], "positions_angstrom": [[2.884, -8.118, 5.506], [-2.027, -8.118, 5.506], [2.846, -3.45, 5.506], [7.794, -8.118, 5.506], [2.922, -12.786, 5.506], [4.621, -5.864, 5.5], [-0.29, -5.864, 5.5], [-0.251, -10.532, 5.5], [-0.328, -1.196, 5.5], [4.659, -10.532, 5.5], [1.317, -9.325, 6.029], [-3.593, -9.325, 6.029], [1.279, -4.656, 6.029], [6.228, -9.325, 6.029], [6.19, -4.656, 6.029], [3.752, -6.986, 6.571], [-1.159, -6.986, 6.571], [3.713, -2.318, 6.571], [-1.197, -2.318, 6.571], [3.79, -11.654, 6.571], [0.35, -8.025, 7.076], [5.299, -12.694, 7.076], [0.312, -3.357, 7.076], [5.261, -8.025, 7.076], [5.222, -3.357, 7.076], [2.237, -5.964, 7.076], [-2.674, -5.964, 7.076], [2.198, -1.295, 7.076], [7.147, -5.964, 7.076], [2.275, -10.632, 7.076], [4.667, -5.981, 8.261], [-0.244, -5.981, 8.261], [-0.205, -10.649, 8.261], [-0.282, -1.312, 8.261], [4.705, -10.649, 8.261], [2.818, -8.019, 8.265], [-2.093, -8.019, 8.265], [2.78, -3.351, 8.265], [7.728, -8.019, 8.265], [2.856, -12.688, 8.265], [1.288, -7.005, 8.715], [-3.622, -7.005, 8.715], [1.25, -2.337, 8.715], [6.199, -7.005, 8.715], [1.326, -11.674, 8.715], [3.759, -9.337, 9.537], [-1.151, -9.337, 9.537], [3.721, -4.668, 9.537], [-1.189, -4.668, 9.537], [8.632, -4.668, 9.537], [2.017, -5.802, 9.818], [-2.893, -5.802, 9.818], [1.979, -1.134, 9.818], [6.928, -5.802, 9.818], [2.056, -10.47, 9.818], [0.552, -8.203, 9.818], [5.501, -12.871, 9.818], [0.514, -3.535, 9.818], [5.463, -8.203, 9.818], [5.425, -3.535, 9.818], [3.004, -8.202, 11.202], [-1.907, -8.201, 11.191], [2.964, -3.536, 11.203], [7.92, -8.197, 11.192], [3.048, -12.868, 11.199], [4.47, -5.806, 11.197], [-0.433, -5.805, 11.189], [-0.401, -10.476, 11.193], [-0.47, -1.132, 11.201], [4.514, -10.471, 11.2], [1.305, -9.343, 11.483], [-3.606, -9.336, 11.49], [1.265, -4.67, 11.49], [6.214, -9.331, 11.482], [6.176, -4.668, 11.475], [3.738, -7.001, 12.305], [-1.17, -7.002, 12.294], [3.706, -2.337, 12.304], [8.646, -6.998, 12.302], [3.78, -11.671, 12.306], [0.362, -8.026, 12.742], [5.321, -12.678, 12.756], [0.325, -3.346, 12.754], [5.276, -8.012, 12.747], [5.244, -3.352, 12.735], [2.198, -5.993, 12.755], [-2.703, -5.979, 12.738], [2.167, -1.319, 12.755], [7.108, -5.982, 12.733], [2.242, -10.66, 12.748], [4.654, -5.968, 13.957], [-0.24, -5.972, 13.936], [-0.207, -10.65, 13.945], [-0.276, -1.291, 13.96], [4.712, -10.625, 13.958], [2.804, -8.045, 13.962], [-2.101, -8.03, 13.939], [2.768, -3.371, 13.961], [7.724, -8.02, 13.942], [2.864, -12.702, 13.96], [1.272, -7.022, 14.414], [-3.614, -6.98, 14.412], [1.246, -2.33, 14.417], [6.195, -6.984, 14.413], [1.323, -11.687, 14.416], [3.76, -9.336, 15.096], [-1.165, -9.349, 15.045], [3.696, -4.681, 15.103], [-1.174, -4.652, 15.037], [8.657, -4.65, 15.108], [2.094, -5.893, 15.532], [-2.755, -5.852, 15.499], [2.081, -1.197, 15.523], [7.04, -5.85, 15.488], [2.135, -10.544, 15.522], [0.409, -8.14, 15.509], [5.423, -12.772, 15.535], [0.412, -3.469, 15.518], [5.38, -8.124, 15.52], [5.316, -3.486, 15.491], [-0.02, -14.631, 18.004], [3.708, -9.27, 18.066], [6.323, -7.853, 17.95], [2.604, -13.24, 17.994], [5.158, -11.784, 17.94], [7.877, -10.354, 17.938], [10.494, -8.903, 17.911], [4.109, -15.71, 17.964], [6.772, -14.3, 17.903], [9.393, -12.857, 17.934], [2.26, -6.748, 17.942], [8.334, -16.826, 17.957], [1.088, -10.682, 17.944], [2.698, -4.764, 19.878], [1.604, -8.702, 19.886], [4.268, -7.279, 19.91], [0.53, -12.653, 19.898], [3.144, -11.257, 19.908], [5.811, -9.835, 19.887], [8.422, -8.385, 19.857], [2.051, -15.215, 19.899], [4.714, -13.767, 19.878], [7.314, -12.335, 19.853], [9.96, -10.876, 19.842], [6.22, -16.268, 19.866], [8.85, -14.82, 19.856], [-0.027, -14.653, 21.847], [3.706, -9.267, 21.847], [6.339, -7.831, 21.847], [2.605, -13.217, 21.847], [5.238, -11.781, 21.847], [7.87, -10.344, 21.847], [10.503, -8.908, 21.847], [4.137, -15.731, 21.847], [6.769, -14.294, 21.847], [9.402, -12.858, 21.847], [2.175, -6.753, 21.847], [8.301, -16.808, 21.847], [1.074, -10.703, 21.847], [2.725, -4.778, 23.884], [1.624, -8.728, 23.884], [4.257, -7.292, 23.884], [0.523, -12.678, 23.884], [3.156, -11.242, 23.884], [5.788, -9.806, 23.884], [8.421, -8.369, 23.884], [2.055, -15.192, 23.884], [4.687, -13.756, 23.884], [7.32, -12.319, 23.884], [9.952, -10.883, 23.884], [6.219, -16.269, 23.884], [8.851, -14.833, 23.884]]}, "run_times": ["search of a film's placings with PET-MAD (172 atoms): 88 s on 16 vCPUs (AMD EPYC).", "r²SCAN+rVV10 relaxation of a slab, 5 runs (52 to 172 atoms): 68 to 729 s each on 16 vCPUs (AMD EPYC, Intel Xeon).", "r²SCAN+rVV10 levels of a slab (172 atoms): 308 s on 16 vCPUs (Intel Xeon)."]}